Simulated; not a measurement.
{"formula": "RbK2Cu3P2", "space_group": "R-3m", "property": "band gap", "method": {"name": "HSE06, without phonons or spin–orbit coupling, but for the values that name the coupling", "program": "dft", "known_error": "In our tests on 80 compounds of Cu or Ag, HSE06 missed the measured gap by 0.35 eV on average, and was usually too narrow."}, "notes": ["Coordinates of k are in the reciprocal axes of the conventional cell."], "values": {"band_gap_eV": 2.08, "gap_type": "direct", "valence_top_at": "zone-boundary point k = (0, 0.5, 1)", "conduction_bottom_at": "zone-boundary point k = (0, 0.5, 1)", "least_direct_gap_eV": 2.08, "band_gap_with_spin_orbit_eV": 2.07}, "structure": {"cell": {"a": 5.714, "c": 20.111}, "sites": [["Rb", "3a", 0, 0, 0], ["K", "6c", 0, 0, 0.4089], ["Cu", "9d", 0.5, 0, 0.5], ["P", "6c", 0, 0, 0.2416]], "relaxed_in": "r²SCAN", "starting_structure": "a calculated one, made by putting other elements into a structure from the Materials Project or the Crystallography Open Database and relaxing it with the learned potential PET-OMat"}, "ground_state": {"method": "r²SCAN", "program": "dft", "energy_above_hull_meV_per_atom": 0, "band_gap_eV": 1.46, "magnetic_order": "none"}, "notes_on_the_results": {"notes": ["The gap with spin–orbit coupling is HSE06's, less the 0.01 eV that the coupling takes from the gap in r²SCAN on this structure."]}, "run_times": {"this_property": ["HSE06 single point with band energies (8 atoms, 108 k-points, bands at 1 k-point): 17 s on 16 vCPUs (AMD EPYC).", "r²SCAN+SOC single point with band energies (8 atoms, 4×4×4 k-mesh, with a search for the band edges over many further k-points): 8 s on 16 vCPUs (AMD EPYC).", "Together these used 6.7 vCPU-minutes.", "Of these, the runs added for a study of the band edges with spin–orbit coupling (methods run: r²SCAN+SOC) used 2.1 vCPU-minutes.", "A calculation may also rest on runs that weren't added for it."]}}